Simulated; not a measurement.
{"formula": "Sc2Pt6Al15", "space_group": "Cmcm", "property": "orbital make-up of the electronic states", "method": {"name": "r²SCAN, with Löwdin's projections of the states", "program": "our DFT code", "known_error": "In our tests on 61 crystals, our DFT code and VASP agreed within 0.05 eV on a centre and 1 point on a share nine times in ten, but another choice of orbitals often changes a share by 10 to 60% of itself, and typically moves a centre by 0.1 eV, or by 0.3 for an early metal's d and 0.7 for a metal's p."}, "notes": ["Our DFT code projects the states on free atoms' orbitals, made orthogonal by Löwdin's method, and our own script averages over energy, so counts and shares are approximate.", "A shell's centre is the mean energy of the middle 80% of its filled states, over all its element's atoms, and its marks are the means around their 10% and 90% points. Its count includes its share of the bonds, so a formally empty shell has one too.", "Energies are from the Fermi level, and states are counted down to −12 eV, or −17 for Sc 3d and Al 3p. A shell may have gaps between its marks, so its centre is a mean and needn't be a level. Weight in a distant band can pull a mark far out, and the centre too.", "Densities of states are of both spins, and are converged to about 5%, except beside narrow peaks and in dips. Those at the Fermi level are averaged over about 0.1 eV, so beside a steep edge they take in its tail.", "The rest of the states lies in shells that aren't named, such as most elements' outer s, or in no orbital, as between the atoms. Most metals' empty p shells aren't projected on, so their neighbours' counts and shares take in part of that weight.", "The d shell of Sc is wide enough to take in part of the neighbours' states, so its weight in the filled states and at the Fermi level can be too high.", "These states are calculated without spin–orbit coupling, which would split Pt 5d."], "values": {"filled_shells": {"Sc 3d": {"electrons_per_atom": 1.9, "centre_eV": -1.67, "lower_mark_eV": -5.6, "upper_mark_eV": -0.2}, "Pt 5d": {"electrons_per_atom": 9.0, "centre_eV": -4.47, "lower_mark_eV": -5.9, "upper_mark_eV": -2.7}, "Al 3p": {"electrons_per_atom": 2.2, "centre_eV": -3.66, "lower_mark_eV": -7.9, "upper_mark_eV": -0.6}}, "states_at_the_fermi_level_per_eV_per_atom": 0.3, "mean_states_per_eV_per_atom_in_ranges_from_the_fermi_level": {"−1.5 to 0 eV": 0.46, "−0.3 to 0 eV": 0.39, "0 to 0.3 eV": 0.25, "0 to 1.5 eV": 0.17}, "shares_at_the_fermi_level_percent": {"Al 3p": 50, "Sc 3d": 26, "Pt 5d": 10, "the rest": 14}, "states_at_the_fermi_level_per_eV_per_atom_of_its_element": {"Sc 3d": 0.88, "Pt 5d": 0.11, "Al 3p": 0.23}}, "structure": {"cell": {"a": 12.726, "b": 7.342, "c": 16.356}, "sites": [["Sc", "8g", 0.1672, 0.1661, 0.25], ["Pt", "8f", 0, 0.3251, 0.108], ["Pt", "16h", 0.1708, 0.1626, 0.6092], ["Al", "4c", 0, 0.4552, 0.25], ["Al", "8f", 0, 0.0034, 0.6409], ["Al", "8f", 0, 0.3322, 0.5478], ["Al", "8g", 0.1045, 0.7705, 0.25], ["Al", "16h", 0.1644, 0.4985, 0.6406], ["Al", "16h", 0.1671, 0.1661, 0.0467]], "relaxed_in": "r²SCAN", "starting_structure": "a calculated one from the Open Quantum Materials Database"}, "ground_state": {"method": "r²SCAN", "program": "our DFT code", "energy_above_hull_meV_per_atom": 0, "magnetic_order": "none"}, "notes_on_the_results": {"notes": ["Within 1.5 eV of the Fermi level the density of states, per eV and atom and averaged over about 0.1 eV, is highest (0.56) at −0.60 eV. It stays above half of that from −2.33 to +0.03 eV, which reaches beyond those 1.5 eV. Within 1.5 eV of the Fermi level it is lowest (0.11) at +1.05 eV."]}, "run_times": {"this_property": ["Our DFT code, r²SCAN single point with density of states (46 atoms, 108 k-points, 484-point k-mesh for the density of states): 1.8 min on 16 vCPUs (AMD EPYC)."]}}